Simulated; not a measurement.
{"formula": "GdPtSn", "space_group": "Pnma", "property": "Mössbauer parameters", "of": {"nucleus": "119Sn"}, "method": {"name": "r²SCAN", "program": "dft", "known_error": "In our tests its isomer shifts missed 27 measured ones by 0.12 mm/s on average, and its splittings were typically a quarter off, and too large for tin(II)."}, "notes": ["The parameters are for atoms at rest. Velocities are for the γ ray of 23.87 keV. The splitting has the sign of eQVzz, for the excited level's tabulated quadrupole moment Q of −132 mb (Stone, IAEA, INDC(NDS)-0833, 2021).", "The hyperfine field rests on the calculated magnetic order, leaves out its orbital and dipolar parts, and isn't given as a value. At Sb in Pd₂MnSb it was 15% too large (Phys. Rev. C 13, OSTI 7362589).", "The isomer shift is against CaSnO₃ or SnO₂, from the density at the nucleus by a straight line that is fitted to the measured shifts of 27 sites. How well it ranks similar crystals hasn't been tested.", "Spin–orbit coupling is left out, which can move the gradients at and beside Gd, Pt and Sn. In our tests it moved some heavy elements' by next to nothing, and Bi's in Bi₂Se₃ by over half.", "The gradients are those of the magnetic state, whose order, uneven filling of the orbitals or slight distortion can give a site a gradient or an asymmetry that the structure's symmetry forbids.", "The remaining notes are on the crystal's structure and ground state.", "r²SCAN can choose the wrong magnetic order in a metal."], "caution": "The crystal's structure or ground state is in some doubt; see the notes after the results.", "structure": {"cell": {"a": 7.29, "b": 4.566, "c": 8.013}, "sites": [["Gd", "4c", 0.0117, 0.25, 0.1952], ["Pt", "4c", 0.2855, 0.25, 0.9091], ["Sn", "4c", 0.1766, 0.25, 0.5843]], "relaxed_in": "r²SCAN", "starting_structure": "a calculated one from the Open Quantum Materials Database"}, "values": {"sites": {"Sn": {"isomer_shift_mm_per_s": 1.63, "quadrupole_splitting_mm_per_s": -0.79, "Vzz_1e21_V_per_m2": 9.55, "asymmetry": 0.08, "Vzz_axis": "at 87° to its shortest bond (to Pt)", "contact_hyperfine_field_T": null}}}, "ground_state": {"method": "r²SCAN", "program": "dft", "energy_above_hull_meV_per_atom": 14, "magnetic_order": "antiferromagnetic", "kind_of_order_is_decided_in_this_method": false}, "notes_on_the_results": {"notes": ["At Sn the calculation gives a contact hyperfine field of size 3.0 T.", "By Löwdin's projections, Sn's valence shell holds 1.36 s and 3.03 p electrons, of which the p orbital along the axis of Vzz holds 0.97 electrons, and the two across it 1.03 each on average. These counts move charge from anions to cations, so they compare only between sites with like neighbours, and to about 0.03 electron. In our tests an imbalance of under 0.2 electron followed the gradient poorly. In a few test crystals an s electron was worth about +3.6 mm/s of shift, and a p electron −0.4.", "The remaining notes are on the crystal's structure and ground state.", "The crystal lies 14 meV per atom above another structure of this formula, one from the Materials Project in space group P-62m.", "The magnetic order is undecided, since the lowest states are too close to rank with confidence."]}, "run_times": {"this_property": ["r²SCAN single point with electric field gradients, 2 runs (24 atoms, spin-polarised): 2.6 min (160 k-points) and 7.8 min (360 k-points) on 16 vCPUs (AMD EPYC).", "r²SCAN single point (24 atoms, 180 k-points, spin-polarised): 3.4 min on 16 vCPUs (AMD EPYC).", "Together these used 3.7 vCPU-hours."]}}